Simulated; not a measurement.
{"formula": "RbCuZrSe3", "space_group": "Cmcm", "property": "relaxed structure and ground state", "method": {"name": "PBE0", "program": "dft", "in_general": "The crystal is relaxed with density functional theory in a plane-wave PAW code, using PBE0, a hybrid functional with a quarter of exact exchange, with spin. DFT starts from a learned potential's guess (PET-MAD or PET-OMat) where that lies near the starting structure, and from the starting structure too where the guess goes far. A few collinear magnetic orders are tried wherever a moment survives, and the relaxation keeps the starting symmetry unless such an order lowers it. All this is at 0 K, for perfectly ordered crystals, without zero-point energy, spin–orbit coupling, a Hubbard U or long-range dispersion forces. Here r²SCAN relaxes each crystal first and searches its magnetic orders. PBE0 then relaxes it again on a coarser k-mesh, and its energy is corrected to the usual mesh by the change that r²SCAN shows between the two. In HSE06, where we tested it, that leaves an error of about 2 meV per atom in an insulator, and up to 20 in a metal. Where both functionals give a crystal no moments and a gap of over 0.15 eV, and r²SCAN shows that the coarser mesh displaces its structure, that is corrected in the same way.", "caveats": ["PBE0 is meant for wide gaps. In our tests, those that it put under 5 eV were 0.5 eV too wide on average, though ZnO's and AgCl's were a little too narrow."]}, "values": {"volume_Å3_per_atom": 25.7, "density_g_per_cm3": 5.14, "formation_energy_eV_per_atom": -1.319, "band_gap_eV": 1.68, "least_direct_gap_eV": 1.68, "magnetic_order": "none"}, "structure": {"cell": {"a": 3.914, "b": 15.424, "c": 10.216}, "sites": [["Rb", "4c", 0, 0.253, 0.25], ["Cu", "4c", 0, 0.5329, 0.25], ["Zr", "4a", 0, 0, 0], ["Se", "4c", 0, 0.9375, 0.25], ["Se", "8f", 0, 0.3829, 0.5502]], "relaxed_in": "PBE0", "starting_structure": "a calculated one from the Alexandria database", "before_relaxation": {"space_group": "Cmcm", "cell": {"a": 3.933, "b": 15.591, "c": 10.269}, "sites": [["Rb", "4c", 0, 0.2526, 0.25], ["Cu", "4c", 0, 0.5312, 0.25], ["Zr", "4a", 0, 0, 0], ["Se", "4c", 0, 0.9361, 0.25], ["Se", "8f", 0, 0.3829, 0.5531]]}}, "notes_on_the_results": {"notes": ["Relaxed RbCuZrSe₃: space group Cmcm, 12 atoms in the primitive cell, 25.70 Å³ per atom, 5.14 g/cm³", "Neighbours: Rb has 8 Se (2 at 3.45, 4 at 3.52 and 2 at 3.66 Å). Cu has 4 Se (2 at 2.42 and 2 at 2.45 Å) and 4 Zr at 3.26 Å [CuSe₄ tetrahedron, angles 106 to 115°]. Zr has 6 Se (4 at 2.71 and 2 at 2.73 Å) and 4 Cu at 3.26 Å [ZrSe₆ octahedron, angles 87 to 93°]. Se1 has 2 Cu at 2.45 Å (106° apart), 2 Zr at 2.73 Å and 2 Rb at 3.45 Å. Se2 has 1 Cu at 2.42 Å, 2 Zr at 2.71 Å and 3 Rb (2 at 3.52 and 1 at 3.66 Å). The shortest Rb–Rb distance is 3.91 Å, Cu–Cu 3.91 Å, Zr–Zr 3.91 Å and Rb–Cu 3.92 Å.", "Formation energy: −1.319 eV per atom, from bcc Rb (space group Im-3m), fcc Cu (space group Fm-3m), hcp Zr (space group P6_3/mmc) and trigonal Se (space group P3_121).", "Magnetism: no moments. No lower state with moments came from a search in r²SCAN, or from a start with high spins in PBE0.", "r²SCAN had relaxed the crystal to 25.56 Å³ per atom.", "Band gap (PBE0): 1.68 eV, direct, at Γ. On this structure r²SCAN's gap is 0.53 eV, and direct. PBE0 is meant for wide gaps. In our tests, those that it put under 5 eV were 0.5 eV too wide on average, though ZnO's and AgCl's were a little too narrow."]}, "run_times": {"this_calculation": ["The learned potential PET-MAD, first guess at the structure, which DFT may not use (12 atoms): 10 s on 4 vCPUs (Intel Xeon).", "r²SCAN single point, 5 runs (12 atoms): from 14 s (48 k-points) to 30 s (160 k-points) on 4 vCPUs, summing to 96 s.", "r²SCAN relaxation (12 atoms, 81 k-points, 4 steps): 8 s on 16 vCPUs (AMD EPYC).", "PBE0 single point, 3 runs (12 atoms): from 27 s (81 k-points) to 54 s (48 k-points, spin-polarised) on 16 vCPUs (AMD EPYC), summing to 2.0 min.", "PBE0 single point, 2 runs (12 atoms, 48 k-points): 93 s and 6.5 min (spin-polarised) on 16 vCPUs.", "PBEsol+U single point (12 atoms, 10 k-points, spin-polarised): 10 s on 4 vCPUs (Intel Xeon).", "PBE0 relaxation (12 atoms, 48 k-points, 4 steps): 2.3 min on 16 vCPUs (Intel Xeon).", "r²SCAN single point with band energies (12 atoms, 80 k-points, bands at 99 k-points): 17 s on 16 vCPUs (Intel Xeon).", "r²SCAN single point with band energies (12 atoms, 80 k-points, bands at 4 k-points): 23 s on 4 vCPUs (Intel Xeon).", "PBE0 single point with band energies (12 atoms, 81 k-points, bands at 3 k-points): 84 s on 16 vCPUs (Intel Xeon).", "Together these used 3.9 vCPU-hours."]}}